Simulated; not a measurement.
{"formula": "AlCrIrO6", "space_group": "P4_2nm", "property": "orbital make-up of the electronic states", "method": {"name": "r²SCAN+U (U = 1 eV on Cr), with Löwdin's projections of the states", "program": "our DFT code", "known_error": "In our tests on eleven compounds of Cr to Ni, VASP's U, which acts on other orbitals than our DFT code's, gave the d states 1 to 9 points more of the valence edge, in one made the lowest empty state another band's, and moved the d states' centre up by up to 0.4 eV and the anion's p down by up to 0.6 in the five where those were compared, while another choice of orbitals often changes a share by 10 to 60% of itself."}, "notes": ["Our DFT code projects the states on free atoms' orbitals, made orthogonal by Löwdin's method, and our own script averages over energy, so counts and shares are approximate.", "A shell's centre is the mean energy of the middle 80% of its filled states, over all its element's atoms, and its marks are the means around their 10% and 90% points. Its count includes its share of the bonds, so a formally empty shell has one too.", "What a shell has below the lowest energy that is counted, as in the 2s bands of N, O and F, is left out, so its count can be short.", "Energies are from the valence-band top, and states are counted down to −12 eV. A shell may have gaps between its marks, so its centre is a mean and needn't be a level. Weight in a distant band can pull a mark far out, and the centre too.", "The U lowers the filled states of the shell that it acts on and raises the empty ones, so these figures depend on its size.", "The shares of the highest filled and the lowest empty state are means over any states that are degenerate with them. Those within 0.3 eV can differ, since a flatter band nearby can outweigh that state.", "The rest of the states lies in shells that aren't named, such as most elements' outer s, or in no orbital, as between the atoms. Most metals' empty p shells aren't projected on, so their neighbours' counts and shares take in part of that weight.", "These states are calculated without spin–orbit coupling, which would split Ir 5d, and could mix or swap the make-up of the band edges.", "The remaining notes are on the crystal's structure and ground state.", "With spin–orbit coupling a gap in r²SCAN+U is usually too narrow, so it needn't be nearer the real one than the gap without.", "The magnetic orders were compared without spin–orbit coupling, which is strong on Ir, and can change which is lowest.", "r²SCAN+U can choose the wrong magnetic order, or give one to a crystal that really has none."], "caution": "The crystal's structure or ground state is in some doubt; see the notes after the results.", "structure": {"cell": {"a": 4.436, "c": 8.898}, "sites": [["Al", "2a", 0, 0, 0], ["Cr", "2a", 0, 0, 0.3324], ["Ir", "2a", 0, 0, 0.6674], ["O", "4c", 0.1949, 0.1949, 0.8372], ["O", "4c", 0.196, 0.196, 0.1636], ["O", "4c", 0.1998, 0.1998, 0.498]], "relaxed_in": "r²SCAN+U (U = 1 eV on Cr)", "starting_structure": "a calculated one from the Alexandria database"}, "values": {"filled_shells": {"Al 3p": {"electrons_per_atom": 0.6, "centre_eV": -5.25, "lower_mark_eV": -7.4, "upper_mark_eV": -1.9}, "Cr 3d": {"electrons_per_atom": 4.0, "centre_eV": -2.83, "lower_mark_eV": -6.3, "upper_mark_eV": -0.5}, "Ir 5d": {"electrons_per_atom": 6.3, "centre_eV": -4.21, "lower_mark_eV": -7.4, "upper_mark_eV": -0.5}, "O 2p": {"electrons_per_atom": 4.9, "centre_eV": -3.97, "lower_mark_eV": -7.0, "upper_mark_eV": -1.3}}, "shares_within_0.3_eV_of_the_valence_band_top_percent": {"O 2p": 50, "Ir 5d": 31, "Cr 3d": 17, "Al 3p": 1, "the rest": 2}, "shares_within_0.3_eV_of_the_conduction_band_bottom_percent": {"O 2p": 50, "Ir 5d": 38, "Cr 3d": 9, "Al 3p": 1, "the rest": 2}, "shares_of_the_highest_filled_state_percent": {"O 2p": 53, "Ir 5d": 28, "Cr 3d": 17, "the rest": 2}, "shares_of_the_lowest_empty_state_percent": {"O 2p": 46, "Ir 5d": 43, "Cr 3d": 8, "Al 3p": 1, "the rest": 2}}, "ground_state": {"method": "r²SCAN+U", "program": "our DFT code", "energy_above_hull_meV_per_atom": 15, "magnetic_order": "antiferromagnetic"}, "notes_on_the_results": {"notes": ["The remaining notes are on the crystal's structure and ground state.", "The electrons with a U may settle in several states, and this is the lowest that a search found in this cell.", "The crystal has moments on Ir, which has no U, and in our tests on such compounds so narrow a gap in r²SCAN+U was typically a seventh of HSE06's."]}, "run_times": {"this_property": ["Our DFT code, r²SCAN+U single point with density of states (36 atoms, 5×5×5 k-mesh, 10×10×10 k-mesh for the density of states, spin-polarised): 2.4 min on 16 vCPUs (AMD EPYC)."]}}